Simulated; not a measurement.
{"subject": "Segregation of Ti in place of Si to the coincidence interface of C54 TiSi2(001) with two sheets of graphene", "series": ["Guests in place of Si at the coincidence interface of C54 TiSi2(001) with two sheets of graphene, in which the guest changes", "Ti in place of Si at the interfaces of TiSi2 (C54), in which the other material or the faces that meet changes"], "method": "Plane-wave PAW r²SCAN+rVV10, at a cutoff of 390 eV, with no spin–orbit coupling, zero-point energy or entropy. The periodic cell has 111 sites and one guest for every 0.59 nm² of the interface, 8.2 Å from its images. Its size is fixed, and its second interface, whose atoms are held, is 16.0 Å away across the TiSi2. The learned potential PET-MAD proposed forms at the interface from 44 starts. r²SCAN+rVV10 relaxed 4 of those forms, mostly the likeliest to be lowest. The perfect crystal, in a cell of 96 sites, was searched likewise. A guest beside a vacancy wasn't tried, and a large one may lie lower there. Nor was it tried on the sites of the C or inside that, where it may lie lower. Relaxations ran to 0.015 eV/Å, looser than the program's default, on 6 k-points with a Gaussian smearing of 0.25 eV. Each energy is a single point on 41 k-points, at a smearing of 0.15 eV, with a search for lower electronic states, extrapolated to no smearing. In those the program solves a few k-points and interpolates to the rest, which isn't its default, and the search's trials take a coarser mesh. The other cells' meshes are about as dense. The other methods are such single points on r²SCAN+rVV10's lowest structures, scaled to their own volume of TiSi2: rev-vdW-DF2 (390 eV, lengths × 1.0059) and RPBE+D4 (390 eV, lengths × 0.9936). Neighbours are an element's atoms up to 1.25 times as far as its nearest. A segregation energy is a form's energy less that of the guest's lowest form in the perfect crystal, so a negative one means that the interface binds it. Whether the guest would dissolve or precipitate isn't tested.", "known_errors": "In our tests on 6 cases at interfaces, twice the area moved the lowest segregation energy by 0.04 eV on average (8% of the mean size, and at most 0.11 eV), and the change in the work of separation by 0.07 eV on average (8% of the mean size, and at most 0.18 eV). Harder searches on other potentials found a form over 0.05 eV lower, in the bulk or at the interface, in none of 20 random cases, and on the faces in 4 of 20. None of those tests had a compound wire or SiO2. ", "lab_check": "Too few measurements could be compared to pass or fail our segregation energies at interfaces. Against the only one, a loosely measured enthalpy at Al's interface with Al₂O₃, r²SCAN bound the guest too weakly, by 57% of the measured size.", "clean_interface": {"method": "r²SCAN+rVV10", "surface_cells_of_wire_and_partner": [1, 4], "angle_between_their_shortest_lattice_vectors_deg": 0.1, "wire_strain_percent": 0, "partner_principal_strains_percent": [-2.8, -3.4], "wire_thickness_A": 16.0, "partner_thickness_A": 6.6, "wire_atoms_in_a_full_layer": 9, "wire_atoms_added_at_the_interface": 0, "wires_outer_layers": [{"atoms": 1, "spacing_from_the_partners_first_layer_A": 2.15}, {"atoms": 8, "spacing_from_the_partners_first_layer_A": 3.26}], "pairs_across_the_interface": {"Si-C": {"shortest_A": 3.19}, "Ti-C": {"shortest_A": 2.44, "within_2.83_A": {"pairs_per_nm2": 10.2, "mean_A": 2.48}}}, "parted_face": "The faces keep the interface's own arrangement or number of atoms, so they aren't both perfect.", "work_of_adhesion_against_a_perfect_face_J_m2": 0.44, "work_of_parting_one_layer_within_the_wire_J_m2": 3.76, "found_by": "learned potentials' searches over translations and the number of the wire's formula units, with the lowest forms relaxed in r²SCAN+rVV10. The orientation and termination were chosen, and the interface was kept sharp.", "antisites": "The clean interface already has Si on a site of the crystal's Ti (2.0 Å from the plane). Sites here are named by their atoms in the clean cell. So a guest or vacancy in such an atom's place is really on the other sublattice, and its binding includes that antisite's removal, while the other element in its place restores the crystal's order."}, "in_the_perfect_crystal": [{"form": "in place of Si", "r²SCAN+rVV10": {"site_without_the_guest": {"neighbours": "5 Si at a mean 2.65 Å and 5 Ti at a mean 2.66 Å", "Voronoi_volume_A3": 13.9}, "guest_to_neighbours_A": {"Si": [2.6, 2.6, 2.7, 2.71, 2.74, 3.04, 3.05, 3.18, 3.18], "Ti": [2.61, 2.62, 2.77, 2.81, 2.82]}, "guest_Voronoi_volume_A3": 14.3, "largest_move_of_the_host_A": 0.1, "guest_Bader_charge_e": 1.0}}], "at_the_interface": [{"form": "in place of Si, 2.0 Å from the plane", "such_places_per_nm2": 1.7, "r²SCAN+rVV10": {"site_without_the_guest": {"neighbours": "5 Si at a mean 2.67 Å and 3 Ti at a mean 2.81 Å", "Voronoi_volume_A3": 18.3}, "guest_off_that_site_A": 0.42, "guest_to_neighbours_A": {"Si": [2.54, 2.58, 2.58, 2.58, 2.72, 2.81], "Ti": [2.88, 3.06, 3.34], "C": [3.09, 3.35, 3.38, 3.51, 3.83]}, "guest_Voronoi_volume_A3": 17.5, "largest_move_of_the_host_A": 0.37, "guest_Bader_charge_e": 1.17, "segregation_energy_eV": -1.84}}, {"form": "in place of Si, 0.8 Å from the plane", "such_places_per_nm2": 1.7, "r²SCAN+rVV10": {"site_without_the_guest": {"neighbours": "4 Si at a mean 2.68 Å and 3 Ti at a mean 2.58 Å", "Voronoi_volume_A3": 17.4}, "guest_off_that_site_A": 0.95, "guest_to_neighbours_A": {"C": [2.42, 2.44, 2.47, 2.5, 2.55, 2.56], "Si": [2.62, 2.78, 2.78, 3.08, 3.11], "Ti": [2.98, 3.05, 3.11]}, "guest_Voronoi_volume_A3": 15.2, "largest_move_of_the_host_A": 0.62, "guest_Bader_charge_e": 1.23, "segregation_energy_eV": -1.24}}, {"form": "off its site, 0.6 Å from the plane, with one Si site (the roomiest) left empty 2.9 Å away", "such_places_per_nm2": 1.7, "r²SCAN+rVV10": {"site_without_the_guest": {"neighbours": "5 Si at a mean 2.84 Å, 3 Ti at a mean 2.59 Å and 9 C at a mean 3.70 Å", "Voronoi_volume_A3": 18.5}, "guest_off_that_site_A": 2.89, "guest_to_neighbours_A": {"C": [2.36, 2.39, 2.41, 2.42, 2.44, 2.47], "Si": [2.55, 2.56, 2.58], "Ti": [3.19, 3.21, 3.58, 3.98]}, "guest_Voronoi_volume_A3": 16.0, "largest_move_of_the_host_A": 0.51, "guest_Bader_charge_e": 1.25, "segregation_energy_eV": -1.0}}], "lowest_form": {"segregation_energy_eV": {"r²SCAN+rVV10": -1.84, "rev-vdW-DF2": -1.64, "RPBE+D4": -2.23}, "agreement": "The methods agree on the sign. In r²SCAN+rVV10, rev-vdW-DF2 and RPBE+D4 the interface binds the guest. They span 0.59 eV, or 26% of the largest."}, "cohesion": {"method": "The cell is parted between its two materials by 13 Å of vacuum, with a dipole correction, and relaxed. The change in the work of separation is the guest's energy on the faces less that in its lowest form at the interface (Rice and Wang's measure), so a positive one strengthens it and a negative one embrittles it. This is ideal brittle parting, with no plasticity, and it matters only as far as the guest gathers there. r²SCAN+rVV10 relaxed 3 of the potential's forms on the faces. The two materials stay joined at the cell's second interface.", "lab_check": "This sort missed its lab check, of the sign of a guest's effect on adhesion. With the guest in the lowest form that counted on either face, r²SCAN (in some cases r²SCAN+rVV10) had the right sign in 12 of 13 cases where it lowers a measured adhesion, and in 6 of 11 where it raises one (3 of 11 before we found values on oxides' faces unsound, and stopped counting them). With the guest kept on the wire's face those were 9 of 13 and 9 of 11. Most of the measurements are loose, and a bare face can be far more reactive than a real one.", "doubts": ["Some of these results are doubtful; see the notes after them."], "with_the_guest_on_the_face_of_the_wire": {"form": "in place of Si, 0.4 Å beneath the outermost plane of the face of TiSi2, though open to the vacuum", "r²SCAN+rVV10": {"site_without_the_guest": {"neighbours": "5 Si at a mean 2.75 Å and 3 Ti at a mean 2.58 Å"}, "guest_off_that_site_A": 1.1, "guest_to_neighbours_A": {"Si": [2.5, 2.52, 2.53, 2.63, 2.83], "Ti": [2.75, 2.78, 3.24]}, "largest_move_of_the_host_A": 0.67, "guest_Bader_charge_e": 1.13, "change_in_work_function_eV": -0.14, "segregation_energy_eV": -1.97}, "change_in_work_of_separation_eV_per_guest": {"r²SCAN+rVV10": -0.13, "rev-vdW-DF2": 0.0, "RPBE+D4": -0.14}, "at_this_coverage": {"r²SCAN+rVV10": {"J_m2": -0.04, "percent_of_the_clean_work": -6.3}}, "agreement": "In r²SCAN+rVV10 and RPBE+D4 it lowers the work of this parting, which may not be the easiest. In rev-vdW-DF2 the value is within 0.05 eV of zero. They span 0.14 eV, or 100% of the largest.", "on_another_form": "In RPBE+D4 the change is that of another of r²SCAN+rVV10's forms there, which lies lower in that method."}, "with_the_guest_on_the_face_of_the_other_material": "No form there counted, so there's no value, though that parting may be the easier one.", "notes_on_the_results": {"doubts": ["So its faces are metastable, and the value of a guest that disturbs them is unsure by up to about 0.4 eV."]}}, "structure": {"about": "The lowest form at the interface, relaxed in r²SCAN+rVV10, in Å, from the guest outwards. The interface is normal to z.", "cell": [[7.103, 4.125, 0.0], [-7.145, 4.125, 0.0], [0.772, -0.391, 22.646]], "atoms": "Ti 0.00 0.00 0.00; Si 0.20 1.32 -2.16; Si 0.10 2.58 -0.10; Si 0.15 -1.40 -2.16; Si 0.45 -2.54 -0.08; Si -2.20 -1.60 -0.12; Si 2.51 1.27 0.02; Ti 2.39 -1.19 1.08; Ti -2.21 -0.04 -2.11; C 0.00 0.12 3.09; Ti 2.57 -0.11 -2.12; C 1.19 -0.57 3.07; C -1.19 -0.57 3.11; Si -3.00 1.78 -0.32; C -0.01 1.49 3.18; C 1.20 -1.95 3.07; C -2.37 0.12 3.09; C -1.17 -1.95 3.18; C 2.38 0.12 3.12; C -1.20 2.17 3.17; C 1.18 2.18 3.20; C 0.01 -2.64 3.16; Si -2.12 2.80 -2.23; Si -2.17 -2.79 -2.19; C -2.37 1.48 3.09; Si 2.54 2.59 -2.14; C 2.37 1.50 3.17; Si -0.99 -0.71 -4.29; Si 1.35 0.61 -4.28; Ti -4.64 -0.14 -0.02; C 2.39 -2.64 3.01; C -3.56 -0.58 3.08; C 3.57 -0.57 3.09; C -2.36 -2.63 3.18; Ti -1.00 2.00 -4.31; Ti 1.38 -2.11 -4.29; Ti 5.04 0.00 -0.01; C 3.58 -1.95 3.03; C 0.02 -4.01 3.17; C -3.55 -1.95 3.17; Si -4.61 1.31 -2.15; Si -3.42 0.62 -4.26; C -4.75 0.10 3.03; Si -1.00 -3.51 -4.30; C 4.76 0.12 3.12; Si 3.77 -0.74 -4.29; Ti -3.37 -2.13 -4.31; C -0.20 0.23 6.52; Si -1.03 0.61 -6.43; C -0.19 -1.14 6.50; Si 1.41 -0.73 -6.41; C 0.98 0.92 6.50; C -1.39 0.92 6.50; C -5.93 -0.58 3.14; C 5.94 -0.57 3.16; C 0.99 -1.83 6.47; C 2.17 0.23 6.44; Ti -0.99 -2.12 -6.42; Ti 1.37 2.00 -6.42; C 2.18 -1.14 6.42; C -1.38 -1.83 6.50; C -2.58 0.23 6.45; C 0.97 2.29 6.52; C -1.40 2.29 6.50; C -2.57 -1.14 6.47; Si -5.70 -0.73 -4.28; C -0.22 2.98 6.53; Ti -6.91 -0.03 -2.13; Si -3.34 -0.72 -6.41; C 1.00 -3.21 6.48; C 3.36 0.92 6.44; Si -0.98 3.40 -6.43; C -1.37 -3.21 6.50; Si 3.72 0.61 -6.42; C 3.37 -1.83 6.41; C -3.77 0.92 6.42; Ti -3.38 2.00 -6.42; C -0.18 -3.89 6.51; C -3.76 -1.83 6.45; C 4.55 0.23 6.45; C 4.56 -1.14 6.44; C -4.95 0.23 6.45; C -4.94 -1.14 6.47; Ti 0.19 -0.06 -8.54; Si -5.78 0.61 -6.41; Si -2.15 1.33 -8.55; Si -2.21 -1.44 -8.54; Si 0.14 2.68 -8.54; Si 0.24 -2.80 -8.54; Si 2.60 1.32 -8.54; Si 2.54 -1.44 -8.54; Ti -4.56 -0.06 -8.54; Ti 4.94 -0.06 -8.55; Si -0.09 -1.18 9.86; Ti -0.23 1.62 9.81; Si 2.05 0.28 9.86; Si -2.72 0.29 9.86; Ti 2.16 -2.51 9.82; Ti -2.58 -2.51 9.82; Si -0.33 -3.84 9.86; Si 0.21 1.34 -10.68; Si 0.18 -1.45 -10.67; Ti -2.18 -0.06 -10.72; Si 4.64 -1.17 9.85; Ti 2.57 -0.06 -10.71; Si -4.84 -1.18 9.86; Si -2.21 2.67 -10.68; Si -2.15 -2.78 -10.67; Si -4.54 1.34 -10.67; Si -4.56 -1.45 -10.67; Ti -6.93 -0.06 -10.72"}, "run_times": ["r²SCAN+rVV10 stresses of the perfect crystal, for its lattice, in the DFT code (6 atoms): 131 s on 16 vCPUs (AMD EPYC).", "relaxations with the learned potential PET-MAD, which propose the guest's sites, 3 runs (96 to 111 atoms): 62 to 368 s each on 16 vCPUs (AMD EPYC).", "r²SCAN+rVV10 relaxation, 17 runs (96 to 111 atoms): 55 to 928 s each on 8 vCPUs (AMD EPYC, Intel Xeon).", "r²SCAN+rVV10 single point, with a search for lower electronic states, in the DFT code, 9 runs (96 to 111 atoms): 416 to 1,129 s each on 8 vCPUs (AMD EPYC, Intel Xeon).", "rev-vdW-DF2 stresses of the perfect crystal, for its lattice, in the DFT code (6 atoms): 64 s on 16 vCPUs (AMD EPYC).", "rev-vdW-DF2 single point, with a search for lower electronic states, in the DFT code, 7 runs (96 to 111 atoms): 266 to 396 s each on 8 vCPUs (AMD EPYC, Intel Xeon).", "RPBE+D4 stresses of the perfect crystal, for its lattice, in the DFT code (6 atoms): 67 s on 16 vCPUs (AMD EPYC).", "RPBE+D4 single point, with a search for lower electronic states, in the DFT code, 7 runs (96 to 111 atoms): 223 to 470 s each on 8 vCPUs (AMD EPYC, Intel Xeon)."]}